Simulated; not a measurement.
{"formula": "Ba4SrSn5O15", "space_group": "R-3m", "property": "point defect", "of": {"defect": "O vacancy", "site": ["O", "9e", 0.5, 0, 0]}, "method": {"name": "DD-RSH-CAM supercell at one k-point, with the atoms held where r²SCAN left them after a search in PBEsol, and corrected for its size", "program": "VASP 6.6.1, with our DFT code for the band gap and the permittivities, and pydefect 0.10.1 for the correction", "known_error": "Seven anion vacancies' levels were 0.2 eV from measured ones on average."}, "notes": ["Charges from +2 to 0 were calculated, in a supercell of 75 atoms whose images lie 10.1 Å apart. There, at one mean-value k-point, away from Γ, VASP relaxed nine defect structures with PBEsol, and then, with r²SCAN, the best at each charge that the defect held. A relaxation stops, often at its first step in the second functional, once it is predicted to gain under 4 meV more in the first or 8 meV in the second, and that gain is counted. One that runs out of steps may have up to 50 meV left. The size correction (after Kumagai and Oba) uses a static permittivity of 21 to 26 by axis. Of three sites it is on the one that is lowest at a charge of +2, by 0.00 and 0.14 eV in PBEsol. Its other charges were started only there, and on another site its levels may differ.", "VASP then ran DD-RSH-CAM on three of the defect's structures and on the perfect cell, with the atoms held. Those are the states that were stable in r²SCAN or might become so, and the hybrid hasn't tested any other charge. The valence-band top is the perfect cell's highest level, moved by r²SCAN's step from its k-point to the true top, and the gap of 3.9 eV is DD-RSH-CAM's by our DFT code. These values leave out spin–orbit coupling, which hardly changes the ground state's gap. DD-RSH-CAM's share of exact exchange falls from 100% at short range to 24% at long range, which is the inverse of the crystal's electronic permittivity, and is half way between at 0.3 Å.", "The remaining notes are on the crystal's structure and ground state.", "The gap of an oxide of Zn, Cd, In or tetravalent Sn in r²SCAN is often half the real one."], "caution": "Some of these results are doubtful; see the notes after them.", "values": {"host_band_gap_eV": 3.87, "stable_charges": [2, 1, 0], "further_charges_may_be_stable": true, "transition_levels": [{"charges": "+2/+1", "above_valence_band_eV": 3.41, "below_conduction_band_eV": 0.46}, {"charges": "+1/0", "above_valence_band_eV": 3.52, "below_conduction_band_eV": 0.35}]}, "structure": {"cell": {"a": 5.824, "c": 35.637}, "sites": [["Ba", "6c", 0, 0, 0.2], ["Ba", "6c", 0, 0, 0.3994], ["Sr", "3a", 0, 0, 0], ["Sn", "3b", 0, 0, 0.5], ["Sn", "6c", 0, 0, 0.0995], ["Sn", "6c", 0, 0, 0.3003], ["O", "9e", 0.5, 0, 0], ["O", "18h", 0.1648, 0.8352, 0.9344], ["O", "18h", 0.1665, 0.8335, 0.1332]], "relaxed_in": "r²SCAN", "starting_structure": "a calculated one from the Materials Project"}, "ground_state": {"method": "r²SCAN", "program": "our DFT code", "energy_above_hull_meV_per_atom": 8, "magnetic_order": "none"}, "notes_on_the_results": {"notes": ["The perfect crystal gains by a distortion that a defect or a carrier set off in another calculation, so it is probably unstable at 0 K, and these numbers are for the undistorted form.", "As the Fermi level rises through the gap, the defect's charge goes from +2 to +1, then 0. (+2/+1) lies 3.41 eV above the valence-band top and 0.46 eV below the conduction-band bottom. (+1/0) lies 3.52 eV above the valence-band top and 0.35 eV below the conduction-band bottom. No negative state was found to be stable in the gap.", "Counting from the valence-band top, the study from r²SCAN's energies, in HSE06's gap of 2.6 eV, has (+2/+1) at 2.49 eV; (+1/0) at 2.59 eV. That puts (+2/+1) 0.14 eV and (+1/0) 0.03 eV below HSE06's conduction-band bottom.", "At a charge of +2, its 2 nearest Sn (at first 2.05 Å away) move about 0.1 Å outwards. At a charge of +1, with one unpaired electron, its 2 nearest Sn (at first 2.05 Å away) move by under 0.05 Å on average. At a charge of 0, its 2 nearest Sn (at first 2.05 Å away) move about 0.15 Å inwards.", "No run was made at a negative charge, since the search stops where PBEsol shows no level of the defect's own for more electrons, so such a state isn't ruled out.", "The charge +1 is stable by only 0.05 eV, which is within this method's error, so it may not be stable at all. In our tests on nine oxides of Zn, Cd or main-group metals, DD-RSH-CAM's gap was always wider than the measured one, by 0.7 eV on average. So this gap may be too wide, and levels may lie nearer one edge or both than is given.", "Another form of this crystal is 1 meV per atom lower, so this one may be unstable to a distortion that this supercell can't hold."]}, "run_times": {"this_property": ["Our DFT code, r²SCAN DFPT permittivity and Born charges with their ground state (25 atoms, 49 k-points, further k-points of its own for the field's response): 63 s on 16 vCPUs (Intel Xeon).", "Our DFT code, RPA@r²SCAN dielectric matrix at one q-point with its ground state (25 atoms, 4 k-points, 1,456 empty bands, 150 eV screening cutoff): 38 s on 16 vCPUs (Intel Xeon).", "Our DFT code, DD-RSH-CAM single point (25 atoms, 32 k-points): 1.9 min on 16 vCPUs (Intel Xeon).", "Our DFT code, r²SCAN single point (25 atoms, 32 k-points): 12 s on 4 vCPUs (AMD EPYC).", "Our DFT code, HSE06 single point (25 atoms, 32 k-points): 58 s on 16 vCPUs (AMD EPYC).", "Our DFT code, r²SCAN single point with band energies (25 atoms, 50 k-points, bands at 4 k-points): 19 s on 4 vCPUs (AMD EPYC).", "Our DFT code, r²SCAN DFPT Γ-point phonons, permittivity and Born charges with their ground state (25 atoms, 49 k-points, further k-points of its own for the field's response): 1.9 min on 16 vCPUs (AMD EPYC).", "pydefect, finite-size charge corrections, 10 runs: 2 to 4 s each on 4 vCPUs, summing to 26 s.", "Its runs, timed or not, include those on the perfect crystal, and the semilocal search for the defect's structures."]}}